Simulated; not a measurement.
{"formula": "CaZrAs", "space_group": "P4/nmm", "property": "plasma frequency and Fermi velocity", "method": {"name": "r²SCAN", "program": "The DFT code and BoltzTraP2 26.3.1", "known_error": "In our tests on 28 metals, its plasma frequencies missed the measured ones by 13% in the median and were mostly too high, most of all in the magnets Fe and FeSn, at 1.7 and 2.6 times the measured."}, "notes": ["BoltzTraP2 interpolated the bands from 918 irreducible k-points. The sums over the Fermi surface are at 300 K, without spin–orbit coupling. The plasma frequency is Drude's, unscreened. All electrons are taken to have one mean free path λ, which isn't calculated. Correlations that make electrons heavier are left out."], "structure": {"origin_choice": 2, "cell": {"a": 4.2, "c": 7.944}, "sites": [["Ca", "2c", 0.25, 0.25, 0.3492], ["Zr", "2a", 0.75, 0.25, 0], ["As", "2c", 0.25, 0.25, 0.7442]], "relaxed_in": "r²SCAN", "starting_structure": "a calculated one from the Alexandria database"}, "values": {"plasma_frequency_eV": 2.92, "rms_fermi_velocity_1e5_m_per_s": 5.63, "resistivity_times_mean_free_path_1e-16_ohm_m2": 32.8, "lowest_plasma_frequency_eV": 0.58, "highest_plasma_frequency_eV": 3.56, "resistivity_times_mean_free_path_along_best_axis_1e-16_ohm_m2": 22.2, "resistivity_times_mean_free_path_along_worst_axis_1e-16_ohm_m2": 728}, "ground_state": {"method": "r²SCAN", "program": "dft", "energy_above_hull_meV_per_atom": 67, "magnetic_order": "none"}, "notes_on_the_results": {"notes": ["The plasma frequency is 3.56 eV in the ab plane and 0.58 along c, with a root mean square of 2.92. On their own k-mesh, these sums have 0.24 states per eV and atom at the Fermi level.", "The resistivity times λ is 22.2 × 10⁻¹⁶ Ω m² in the ab plane and 728 along c, with a harmonic mean of 32.8."]}, "run_times": {"this_property": ["r²SCAN single point with band energies, 2 runs (6 atoms, 300 k-points): 14 s (bands at 65 k-points) and 14 s (bands at 147 k-points) on 4 vCPUs (AMD EPYC).", "r²SCAN single point with band energies, 5 runs (6 atoms, 300 k-points): from 8 s (bands at 320 k-points) to 12 s (bands at 918 k-points) on 16 vCPUs (AMD EPYC), summing to 49 s.", "BoltzTraP2, band interpolation and Boltzmann transport, 4 runs (6 atoms, 2 bands): from 3 s (65 irreducible k-points) to 8 s (918 irreducible k-points) on 4 vCPUs (AMD EPYC), summing to 19 s.", "Together these used 16 vCPU-minutes."]}}